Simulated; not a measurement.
{"formula": "Cs3Mo2Br9", "space_group": "P6_3/mmc", "property": "band gap", "method": {"name": "HSE06, without phonons or spin–orbit coupling", "program": "dft", "known_error": "In our one test on a magnet of a 4d or 5d metal HSE06's gap was about 2 eV wider than the measured one, and in 44 magnetic insulators of 3d metals it missed by 0.7 eV on average."}, "notes": ["Whether the gap is direct is judged in the zone of the magnetic cell, which is twice as large as the crystal's primitive cell and folds its bands.", "Excitations within a partly filled d shell can absorb light far below this gap.", "An atomic sphere holds only a third to three quarters of a 4d or 5d ion's spin.", "The remaining notes are on the crystal's structure and ground state.", "r²SCAN+U+rVV10 can choose the wrong magnetic order, or give one to a crystal that really has none."], "caution": "The crystal's structure or ground state is in some doubt; see the notes after the results.", "structure": {"cell": {"a": 7.562, "c": 18.949}, "sites": [["Cs", "2b", 0, 0, 0.25], ["Cs", "4f", "1/3", "2/3", 0.0732], ["Mo", "4f", "1/3", "2/3", 0.6621], ["Br", "6h", 0.5046, 0.0092, 0.25], ["Br", "12k", 0.17, 0.34, 0.5878]], "relaxed_in": "r²SCAN+U+rVV10 (U = 2.7 eV on Mo)", "starting_structure": "a measured one from the Crystallography Open Database"}, "values": {"band_gap_eV": 3.3, "gap_type": "direct", "least_direct_gap_eV": 3.3, "sizes_of_the_largest_moments_within_atomic_spheres_μB": {"Mo": 2.15}}, "ground_state": {"method": "r²SCAN+U+rVV10", "program": "dft", "energy_above_hull_meV_per_atom": 0, "band_gap_eV": 3.06, "magnetic_order": "antiferromagnetic"}, "notes_on_the_results": {"notes": ["The remaining notes are on the crystal's structure and ground state.", "A U works against bonds between atoms of Mo or W, and favours moments in their place. In this crystal, atoms of Mo or W have moments, and their polyhedra share edges or faces. Not all such neighbours really bond. But if these do, their moments, their couplings and the gap may be false, and a form with shorter bonds may be more stable.", "The gap in r²SCAN+U+rVV10 may be too narrow, but a U on Mo or W can also open a gap in a crystal that is really a metal."]}, "run_times": {"this_property": ["HSE06 single point with band energies (56 atoms, 4 k-points, bands at 3 k-points, spin-polarised): 3.4 min on 32 vCPUs (Intel Xeon).", "PBEsol+U single point (56 atoms, 2 k-points, spin-polarised): 21 s on 4 vCPUs (AMD EPYC 9R45).", "HSE06 single point (56 atoms, 4 k-points, spin-polarised): 17 min on 32 vCPUs (AMD EPYC).", "Together these used 11 vCPU-hours."]}}